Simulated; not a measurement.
{"formula": "HoHg2", "space_group": "P6/mmm", "property": "Bader charges", "method": {"name": "r²SCAN, with Bader's analysis of the density", "program": "our DFT code", "known_error": "In our tests on ten compounds of lanthanides with 4f in the core, our DFT code's charge on the lanthanide was 0.03 to 0.08 e higher than VASP's, and no other element's differed by more."}, "notes": ["A Bader charge is not an oxidation state: in a salt it's usually smaller, and in an alloy it also counts how the atoms share the space.", "Our own script averages the atoms' charges, and gives any maximum of the density on a bond between two like atoms of a non-metal or metalloid to those atoms.", "Electrons between the atoms, as in an electride, count as an atom's unless the density has a maximum there.", "The values leave out spin–orbit coupling.", "The remaining notes are on the crystal's structure and ground state.", "Ho is calculated as trivalent, with its 4f electrons held in the core, so their moment and levels are left out. Its PAW file is pslibrary's, regenerated with an added f projector that was set by agreement with VASP.", "The ground state's values with spin–orbit coupling are our DFT code's without it, plus the changes that VASP finds in r²SCAN, since our DFT code can't add it with our PAW files that hold 4f electrons in the core."], "caution": "The crystal's structure or ground state is in some doubt; see the notes after the results.", "structure": {"cell": {"a": 4.852, "c": 3.437}, "sites": [["Ho", "1a", 0, 0, 0], ["Hg", "2d", "1/3", "2/3", 0.5]], "relaxed_in": "r²SCAN", "starting_structure": "a measured one from the Crystallography Open Database"}, "values": {"mean_charges_e": {"Ho": 1.57, "Hg": -0.79}, "mean_basin_volumes_Å3": {"Ho": 17.8, "Hg": 26.1}}, "ground_state": {"method": "r²SCAN", "program": "our DFT code", "energy_above_hull_meV_per_atom": 17, "magnetic_order_without_4f_moments": "ferromagnetic"}, "notes_on_the_results": {"notes": ["The remaining notes are on the crystal's structure and ground state.", "Learned potentials relaxed some other structures of this formula and put them higher, and DFT didn't calculate them, so one may still be lower.", "DFT often gives a metal weak moments, outside its 4f shells, that the real one lacks, so this one's may not be real."]}, "run_times": {"this_property": ["Our DFT code, r²SCAN single point with Bader charges (3 atoms, 3,724 k-points, spin-polarised): 41 s on 4 vCPUs (AMD EPYC)."]}}